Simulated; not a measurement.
{"formula": "ScSiSe3", "space_group": "R-3", "property": "point defect", "of": {"defect": "I on Se's site"}, "method": {"name": "HSE06 supercell at one k-point, with the atoms held where r²SCAN+rVV10 left them after a search in PBEsol, and corrected for its size", "program": "VASP 6.6.1, with our DFT code for the band gap and the permittivities, and pydefect 0.10.1 for the correction", "known_error": "Twenty donors' levels were 0.13 eV from measured ones on average, but the eight deeper than 0.1 eV were 0.3 off and the worst 1.2."}, "notes": ["Charges from +1 to −1 were calculated, in a supercell of 50 atoms whose images lie 10.0 Å apart. There, at one mean-value k-point, away from Γ, VASP relaxed ten defect structures with PBEsol, and then, with r²SCAN+rVV10, the best at each charge that the defect held. A relaxation stops, often at its first step in the second functional, once it is predicted to gain under 4 meV more in the first or 8 meV in the second, and that gain is counted. One that runs out of steps may have up to 50 meV left. The size correction (after Kumagai and Oba) uses a static permittivity of 5.7 to 14.7 by axis.", "Only the nearest neighbours are listed, so longer bonds may be left out.", "A shallow level's depth isn't the hybrid's own, since the model takes its mass and permittivity from the study in r²SCAN.", "The remaining notes are on the crystal's structure and ground state.", "The gap in r²SCAN+rVV10 is typically 20 to 30% too narrow, by our tests."], "caution": "Some of these results are doubtful; see the notes after them.", "values": {"host_band_gap_eV": 2.03, "stable_charges": [1, 0], "transition_levels": [{"charges": "+1/0", "above_valence_band_eV": 1.92, "below_conduction_band_eV": 0.11, "kind": "shallow donor"}]}, "structure": {"cell": {"a": 6.492, "c": 19.977}, "sites": [["Sc", "6c", 0, 0, 0.1664], ["Si", "6c", 0, 0, 0.4437], ["Se", "18f", -0.0004, 0.34, 0.5857]], "relaxed_in": "r²SCAN+rVV10", "starting_structure": "a guess, made by putting other elements into another crystal's structure, and relaxing or resizing it with learned potentials"}, "ground_state": {"method": "r²SCAN+rVV10", "program": "our DFT code", "energy_above_hull_meV_per_atom": 0, "magnetic_order": "none"}, "notes_on_the_results": {"notes": ["VASP then ran HSE06 on two of the defect's structures and on the perfect cell, with the atoms held. Those are the states that were stable in r²SCAN or might become so, and the hybrid hasn't tested any other charge. The valence-band top is the perfect cell's highest level, moved by r²SCAN's step from its k-point to the true top, and the gap of 2.0 eV is HSE06's by our DFT code.", "As the Fermi level rises through the gap, the defect's charge goes from +1 to 0. (+1/0) is shallow: no deeper state of its electron was found, and a hydrogen-like model with a calculated band mass of 0.92 free-electron masses binds it by roughly 0.11 eV. No negative state was found to be stable in the gap.", "Counting from the valence-band top, the study from r²SCAN+rVV10's energies, in the same gap, has (+1/0) shallow, about 0.11 eV from the conduction-band bottom by a hydrogen-like model.", "At a charge of +1, it has 1 Si at 2.58 Å and 2 Sc at 3.05 Å, where Se had 1 Si at 2.29 Å and 2 Sc at 2.74 Å.", "In HSE06 some of the charge is in a band at a charge of 0, so that state is left out.", "At a charge of −1 the extra electrons spread widely from each of the search's usual starting structures that settled in PBEsol, whose conduction band lies too low. So four distorted starting structures were relaxed again at a k-point where that band lies 0.08 eV higher. None gave a settled structure with those electrons localised in the gap. A DX centre isn't ruled out.", "These further numbers aren't settled. A state at a charge of 0 isn't counted, since some of the charge is in a band. If it is counted, then by HSE06's own states, at +1 and 0, (+1/0) lies 0.04 eV below the conduction-band bottom. The energy of so spread an electron depends on the cell. At its one k-point, the perfect crystal's lowest empty level lies 0.28 eV above the conduction-band bottom, and the electron gains up to 0.11 eV by exchange with itself."]}, "run_times": {"this_property": ["Our DFT code, r²SCAN single point, 2 runs (10 atoms): 7 s (50 k-points) and 13 s (196 k-points) on 4 vCPUs (AMD EPYC).", "Our DFT code, r²SCAN single point with band energies, 4 runs (10 atoms): from 7 s (98 k-points, bands at 4 k-points) to 16 s (50 k-points, bands at 65 k-points) on 4 vCPUs (AMD EPYC), summing to 48 s.", "Our DFT code, HSE06 single point with band energies (10 atoms, 81 k-points, bands at 3 k-points): 13 min on 16 vCPUs (AMD EPYC).", "Our DFT code, r²SCAN DFPT Γ-point phonons, permittivity and Born charges with their ground state (10 atoms, 81 k-points, further k-points of its own for the field's response): 57 s on 16 vCPUs (AMD EPYC).", "pydefect, finite-size charge corrections, 10 runs: 2 to 4 s each on 4 vCPUs, summing to 28 s.", "Its runs, timed or not, include those on the perfect crystal, and the semilocal search for the defect's structures."]}}